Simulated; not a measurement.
{"formula": "Zr5NbPd4", "space_group": "P4/mmm", "property": "magnetic ground state among collinear orders", "method": {"name": "r²SCAN", "program": "dft", "known_error": "On metals with no moment on V to Ni or in an f shell in our tests, it told rightly whether a magnet has a net moment or is an antiferromagnet in 4 of 7, gave moments to 7 of 18 that have no magnetic order, and made weak magnets' moments several times too large. Its competing phases and elements may have used any of our builds. Put on one zero, their energies agreed within 0.13 meV per atom in nine of ten, but about one magnetic run in fifty ended in another state."}, "notes": ["The moments are spins alone, and a site's is that within a sphere whose radius is about 0.4 of its atom's shortest bond.", "A label such as Zr1 counts that element's sites, in the structure's order.", "The polarisation is averaged over about 0.1 eV."], "caution": "Some of these results are doubtful; see the notes after them.", "structure": {"cell": {"a": 3.355, "c": 16.816}, "sites": [["Zr", "1a", 0, 0, 0], ["Zr", "2g", 0, 0, 0.1972], ["Zr", "2g", 0, 0, 0.3982], ["Nb", "1d", 0.5, 0.5, 0.5], ["Pd", "2h", 0.5, 0.5, 0.1061], ["Pd", "2h", 0.5, 0.5, 0.2952]], "relaxed_in": "r²SCAN", "starting_structure": "a calculated one from the Alexandria database"}, "values": {"magnetic_order": "ferromagnetic", "kind_of_order_is_decided_in_this_method": false, "net_moment_μB_per_formula_unit": 0.37, "magnetisation_T": 0.023, "site_moments_μB": {"Zr1": 0.21}, "spin_polarisation_at_fermi_level_percent": 0, "list_of_orders": [{"order": "parallel spins", "energy_meV_per_magnetic_atom": 0}, {"order": "spins opposed in all of the Zr1–Zr1 pairs at 16.82 Å", "energy_meV_per_magnetic_atom": 0.3}, {"order": "no moments", "energy_meV_per_magnetic_atom": 4.9}]}, "ground_state": {"method": "r²SCAN", "program": "dft", "energy_above_hull_meV_per_atom": 89}, "notes_on_the_results": {"notes": ["By their coarse meshes of k-points, the list's energies can be several meV off.", "The magnetic order is undecided, since the lowest states are too close to rank with confidence. One of them has opposed spins and no net moment, and the values are for another. DFT often gives a metal weak moments that the real one lacks, so this one's may not be real.", "No state is clearly lower than this one, of those found from seven collinear starts. The list's distances and energies, per magnetic atom, are from rougher runs with fewer k-points, on the structure relaxed from parallel spins. With the full k-points, and relaxed only where that promised a gain, the best other state lies 0.2 meV per magnetic atom lower. That is so slight that parallel spins are shown by convention. The atoms that count as magnetic here are 1/5 of the Zr."]}}